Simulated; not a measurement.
{"guest": "B", "face": "Ni(100)", "about": "B on the face and between the atoms under it. That bears on whether it gathers at the face of a growing film of Ni, or is buried in it.", "coverage": "1 B atom in the cell, or 1.8 on each nm²", "method": "Plane-wave PAW DFT in VASP 6.6.1, with its usual datasets at 450 eV. rev-vdW-DF2 made the structures, from the proposals of the learned potential PET-MAD. RPBE, BEEF-vdW and r²SCAN+rVV10 are single points on those, with all lengths scaled to each one's own lattice. The face is an ideal one, in a small cell with no other defect, and energies are electronic unless they say otherwise. The slab is Ni63, 10.4 Å thick with its lowest 18 atoms held, in a cell of 0.55 nm² by 24 Å. Its k-mesh is 3×3 for structures and 5×5 for energies, which are extrapolated from a Gaussian smearing of 0.2 eV, and have a dipole correction. The slab is a ferromagnet in every run, and rev-vdW-DF2's nonlocal term has its form for spin. Against rev-vdW-DF2's, lengths are +1.8% in RPBE, +1.2% in BEEF-vdW, -0.6% in r²SCAN+rVV10. A depth is measured from the surface that a ball of radius 4 Å traces as it rolls over the film's nuclei. An atom is on the face where that is negative, shallow down to 2.15 Å, and deep from there to 4.3 Å.", "search": "PET-MAD relaxed 43 starts of the atom, on the face and under it, and found 5 minima that leave the other atoms on their sites. DFT relaxed the lowest few of each zone. A zone's state is the lowest that ended there. Any structure in which whole planes of the film had slid was set aside, even if lower, since these values are for the unfaulted film. PET-MAD then tried 96 bands between near minima, and 48 pushes of the atom. A top is the highest saddle that DFT converged on the lowest route that was found between two states, and was followed down on both sides. A route may begin at any site on the face whose depth is less than −0.8 Å, since moves along the face are taken to be easier. A lower state or route may exist, and a hop this near the face needn't have the bulk's barrier. Last, as a test, each buried state with a film atom over 0.6 Å off its clean site was shaken at random, by about 0.08 Å an atom, and relaxed again. One such shake can miss an unstable state.", "known_errors": ["Our check against measurements, mostly quoted ones, had only lone atoms in pure metals, with no halogen and only two on a lattice site. It added the interstitials' zero-point energies. For the deepest H's energy against the enthalpy of solution in the bulk, in 14 cases (H), rev-vdW-DF2 was off by a mean 0.11 eV (24% of their mean size), and by 21% in the changes between them, which met our mark. The first figure is 42% in RPBE, 52% in BEEF-vdW and 23% in r²SCAN+rVV10. For the face's state against the deepest, beside the enthalpy of segregation, in 15 cases (C, S, Si and H), rev-vdW-DF2 was off by a mean 0.29 eV (23% of their mean size), and by 56% in the changes between them, which missed our mark. The first figure is 25% in RPBE, 25% in BEEF-vdW and 30% in r²SCAN+rVV10. Those on a lattice site were off by 0.70 eV (50%) and 0.75 eV (79%), against measurements that we had marked beforehand as weak.", "For the barriers against measured ones, most of which are of diffusion in the bulk and were set beside the inner hop's, in 15 cases (C, H, N and O), rev-vdW-DF2 was off by a mean 0.24 eV (18% of their mean size), and by 34% in the changes between them, which missed our mark. The first figure is 17% in RPBE, 19% in BEEF-vdW and 19% in r²SCAN+rVV10.", "In random samples, the differences between a case's states and tops moved by a mean 0.01 eV (1% of their mean size) and at most 0.10 eV, in 174 cases, with two more k-points each way in rev-vdW-DF2. Lone atoms' formation energies then moved by a mean 0.01 eV (1% of their mean size) and at most 0.14 eV, in 171 cases. The Bader charges' grid wasn't tested.", "Our DFT code, a second code with its own datasets, differed on the energies between states and tops by a mean 0.02 eV (1% of their mean size) and at most 0.14 eV, in 122 cases, and in r²SCAN+rVV10 by a mean 0.02 eV (1% of their mean size) and at most 0.15 eV, in 122 cases. It didn't repeat the formation energies.", "On lattice sites, a larger slab moved those differences in rev-vdW-DF2 by a mean 0.11 eV (13% of their mean size) and at most 0.53 eV, in 18 cases, and the formation energies by a mean 0.09 eV (5% of their mean size) and at most 0.59 eV, in 20 cases.", "Between the atoms, a larger slab moved those differences in rev-vdW-DF2 by a mean 0.08 eV (4% of their mean size) and at most 0.37 eV, in 9 cases, and the formation energies by a mean 0.05 eV (4% of their mean size) and at most 0.20 eV, in 9 cases.", "With three times the starts, on the same potential, 1 of 119 states and 1 of 15 tops were new or over 0.05 eV lower."], "states": {"on the face": {"formation_energy_eV": {"from": "BH3 less 3/2 H2, in the gas", "rev-vdW-DF2": -1.78, "RPBE": -1.49, "BEEF-vdW": -1.45, "r²SCAN+rVV10": -1.74, "range": "0.33 eV, 20% of their mean size", "signs": "agree"}, "in_rev-vdW-DF2": {"depth_Å": -0.85, "height_over_the_clean_face's_outermost_atoms_Å": 0.52, "nearest_neighbours_Å": {"Ni": [1.9, 1.9, 1.9, 1.9, 2.17]}, "bader_charge_e": 0.01, "largest_move_of_a_film_atom_Å": 0.13, "strain_energy_of_the_film_without_its_guests_on_the_structures_mesh_eV": 0.2, "change_of_the_cell's_moment_μB": -1.8, "wavenumbers_cm-1": "332 624 624", "it_and_its_neighbours_Å": "B 0.00 0.00 0.52; Ni 1.31 1.31 0.08; Ni -1.31 1.31 0.08; Ni -1.31 -1.31 0.08; Ni 1.31 -1.31 0.08; Ni 0.00 0.00 -1.65"}}, "shallow": {"formation_energy_eV": {"from": "BH3 less 3/2 H2, in the gas", "rev-vdW-DF2": -1.45, "RPBE": -1.23, "BEEF-vdW": -1.22, "r²SCAN+rVV10": -1.39, "range": "0.23 eV, 17% of their mean size", "signs": "agree"}, "energy_over_that_on_the_face_eV": {"rev-vdW-DF2": 0.33, "RPBE": 0.27, "BEEF-vdW": 0.23, "r²SCAN+rVV10": 0.35, "range": "0.12 eV, 41% of their mean size", "signs": "agree"}, "in_rev-vdW-DF2": {"depth_Å": 1.09, "height_over_the_clean_face's_outermost_atoms_Å": -0.88, "nearest_neighbours_Å": {"Ni": [1.91, 1.91, 1.99, 1.99, 1.99, 1.99]}, "bader_charge_e": 0.02, "largest_move_of_a_film_atom_Å": 1.42, "strain_energy_of_the_film_without_its_guests_on_the_structures_mesh_eV": 0.82, "change_of_the_cell's_moment_μB": -2.1, "wavenumbers_cm-1": "426 525 641", "it_and_its_neighbours_Å": "B 0.00 0.00 -0.88; Ni 0.00 1.33 0.49; Ni 0.00 -1.34 0.49; Ni 1.25 -1.29 -1.74; Ni 1.25 1.29 -1.74; Ni -1.25 -1.29 -1.74; Ni -1.25 1.29 -1.74"}}, "deep": {"formation_energy_eV": {"from": "BH3 less 3/2 H2, in the gas", "rev-vdW-DF2": -0.94, "RPBE": -0.73, "BEEF-vdW": -0.71, "r²SCAN+rVV10": -0.6, "range": "0.34 eV, 46% of their mean size", "signs": "agree"}, "energy_over_that_on_the_face_eV": {"rev-vdW-DF2": 0.84, "RPBE": 0.77, "BEEF-vdW": 0.73, "r²SCAN+rVV10": 1.14, "range": "0.41 eV, 47% of their mean size", "signs": "agree"}, "in_rev-vdW-DF2": {"depth_Å": 3.12, "height_over_the_clean_face's_outermost_atoms_Å": -3.38, "nearest_neighbours_Å": {"Ni": [1.88, 1.88, 1.88, 1.88, 1.9, 1.91]}, "bader_charge_e": 0.04, "largest_move_of_a_film_atom_Å": 0.22, "strain_energy_of_the_film_without_its_guests_on_the_structures_mesh_eV": 0.69, "change_of_the_cell's_moment_μB": -2.1, "wavenumbers_cm-1": "617 666 669", "it_and_its_neighbours_Å": "B 0.00 0.00 -3.38; Ni -1.33 -1.33 -3.40; Ni 1.33 -1.33 -3.40; Ni -1.33 1.33 -3.40; Ni 1.33 1.33 -3.40; Ni 0.00 0.00 -5.29; Ni 0.00 0.00 -1.47"}}}, "barriers": {"rates": "By transition-state theory for one atom, at kT/h over the highest in free energy of the top and the two states, with no tunnelling or count of equivalent paths. Only that atom vibrates, harmonically and as in rev-vdW-DF2, with modes under 50 cm⁻¹ raised to that. At a top it has the two modes across its own motion.", "°C": [200, 300, 400], "from the face to the shallow state": {"route": "PET-MAD's route has 2 saddles, of which DFT tried the highest 2. DFT tried the tops of 3 routes.", "inward": {"barrier_eV": {"rev-vdW-DF2": 0.85, "RPBE": 0.84, "BEEF-vdW": 0.8, "r²SCAN+rVV10": 1.01, "range": "0.21 eV, 24% of their mean size"}, "rev-vdW-DF2_zero_point_change_to_the_top_eV": -0.02, "rev-vdW-DF2_prefactor_at_300_°C_per_s": "7.1e+12", "log10_rate_constant_per_s": {"rev-vdW-DF2": [4.0, 5.5, 6.6], "RPBE": [4.1, 5.7, 6.8], "BEEF-vdW": [4.5, 6.0, 7.1], "r²SCAN+rVV10": [2.3, 4.2, 5.5], "range": [2.2, 1.8, 1.6]}}, "outward": {"barrier_eV": {"rev-vdW-DF2": 0.53, "RPBE": 0.57, "BEEF-vdW": 0.57, "r²SCAN+rVV10": 0.66, "range": "0.13 eV, 22% of their mean size"}, "rev-vdW-DF2_zero_point_change_to_the_top_eV": -0.02, "rev-vdW-DF2_prefactor_at_300_°C_per_s": "7.7e+12", "log10_rate_constant_per_s": {"rev-vdW-DF2": [7.5, 8.5, 9.2], "RPBE": [7.0, 8.1, 8.8], "BEEF-vdW": [7.0, 8.1, 8.8], "r²SCAN+rVV10": [6.1, 7.3, 8.1], "range": [1.4, 1.2, 1.1]}}, "top_in_rev-vdW-DF2": {"depth_Å": 0.06, "height_over_the_clean_face's_outermost_atoms_Å": -0.23, "nearest_neighbours_Å": {"Ni": [1.84, 1.88, 1.95, 1.95]}, "bader_charge_e": 0.06, "largest_move_of_a_film_atom_Å": 1.03, "strain_energy_of_the_film_without_its_guests_on_the_structures_mesh_eV": 1.17, "change_of_the_cell's_moment_μB": -2.0, "wavenumbers_cm-1": "511 697", "it_and_its_neighbours_Å": "B 0.00 0.00 -0.23; Ni -1.13 1.13 0.68; Ni 0.68 -0.69 -1.84; Ni 1.81 0.66 0.07; Ni -0.67 -1.80 0.06"}, "minima_on_its_two_sides_in_rev-vdW-DF2": {"outer": {"is": "on the face", "depth_Å": -0.87, "eV_against_the_top_on_the_structures_mesh": -0.85}, "inner": {"is": "shallow", "depth_Å": 0.77, "eV_against_the_top_on_the_structures_mesh": -0.25}}}, "from the shallow state to the deep state": {"route": "PET-MAD's route has 7 saddles, of which DFT tried the highest 3. DFT tried the tops of 2 routes.", "inward": {"no_single_barrier_or_rate": "On PET-MAD the route passes a minimum 0.6 eV under this state, at a depth of -0.8 Å, from which it has to climb 1.8 eV. If it is that deep, it would hold the atom, and the top's height wouldn't give the time that this way takes.", "top_over_this_state_eV": {"rev-vdW-DF2": 1.4, "RPBE": 1.39, "BEEF-vdW": 1.36, "r²SCAN+rVV10": 1.65, "range": "0.29 eV, 20% of their mean size"}}, "outward": {"barrier_eV": {"rev-vdW-DF2": 0.89, "RPBE": 0.89, "BEEF-vdW": 0.86, "r²SCAN+rVV10": 0.86, "range": "0.03 eV, 3% of their mean size"}, "rev-vdW-DF2_zero_point_change_to_the_top_eV": -0.05, "rev-vdW-DF2_prefactor_at_300_°C_per_s": "1.1e+13", "log10_rate_constant_per_s": {"rev-vdW-DF2": [4.0, 5.6, 6.7], "RPBE": [3.9, 5.6, 6.7], "BEEF-vdW": [4.3, 5.9, 7.0], "r²SCAN+rVV10": [4.3, 5.9, 7.0], "range": [0.4, 0.3, 0.3]}}, "top_in_rev-vdW-DF2": {"depth_Å": 1.88, "height_over_the_clean_face's_outermost_atoms_Å": -2.11, "nearest_neighbours_Å": {"Ni": [1.84, 1.86, 1.97, 1.97, 2.17, 2.23, 2.23]}, "bader_charge_e": 0.09, "largest_move_of_a_film_atom_Å": 2.54, "strain_energy_of_the_film_without_its_guests_on_the_structures_mesh_eV": 1.8, "change_of_the_cell's_moment_μB": -2.2, "wavenumbers_cm-1": "488 726", "it_and_its_neighbours_Å": "B 0.00 0.00 -2.11; Ni -1.09 1.09 -1.11; Ni 0.77 -0.77 -3.62; Ni 1.83 0.61 -1.68; Ni -0.61 -1.83 -1.68; Ni 0.47 -0.47 -0.04; Ni 0.60 1.74 -3.38; Ni -1.74 -0.60 -3.38"}, "minima_on_its_two_sides_in_rev-vdW-DF2": {"outer": {"is": "with one of the film's atoms moved by over 1.5 Å", "depth_Å": 1.64, "eV_against_the_top_on_the_structures_mesh": -0.88}, "inner": {"is": "with one of the film's atoms moved by over 1.5 Å", "depth_Å": 3.14, "eV_against_the_top_on_the_structures_mesh": -0.91}}}}, "doubts": ["Some of these results are doubtful; see the notes after them."], "notes_on_the_results": {"doubts": ["The shallow state has one of the film's atoms 1.4 Å off its site, so its energy includes that rearrangement.", "The top before the deep state has a whole plane of the film shifted sideways by 0.3 Å, so its energy may depend on the slab's size."]}, "run_times": ["rev-vdW-DF2 single points on a crystal at several volumes in VASP (1 atoms): 356 s on 16 vCPUs (AMD EPYC).", "RPBE single points on a crystal at several volumes in VASP (1 atoms): 41 s on 16 vCPUs (AMD EPYC).", "BEEF-vdW single points on a crystal at several volumes in VASP (1 atoms): 380 s on 16 vCPUs (AMD EPYC).", "r²SCAN+rVV10 single points on a crystal at several volumes in VASP (1 atoms): 106 s on 16 vCPUs (AMD EPYC).", "a search with the learned potential PET-MAD, 6 runs (63 to 64 atoms): 2 to 6,118 s each on 16 vCPUs (AMD EPYC, Intel Xeon).", "rev-vdW-DF2 relaxation of a slab in VASP, with the learned potential PET-MAD choosing the steps, 8 runs (63 to 64 atoms): 1,357 to 3,882 s each on 16 vCPUs (AMD EPYC).", "rev-vdW-DF2 single point on a slab in VASP, with Bader's charges by critic2, 6 runs (63 to 64 atoms): 2,433 to 6,338 s each on 16 vCPUs (AMD EPYC).", "RPBE, BEEF-vdW and r²SCAN+rVV10 single points on a slab in VASP, 6 runs (63 to 64 atoms): 12,285 to 20,186 s each on 16 vCPUs (AMD EPYC, Intel Xeon).", "rev-vdW-DF2 test for spin, force constants of a guest, and single point without it in VASP, 5 runs (64 atoms): 3,464 to 5,426 s each on 16 vCPUs (AMD EPYC, Intel Xeon).", "rev-vdW-DF2 search for a saddle in VASP, with the learned potential PET-MAD choosing the steps, 9 runs (64 atoms): 3,034 to 6,951 s each on 16 vCPUs (AMD EPYC, Intel Xeon).", "rev-vdW-DF2 relaxations from a saddle's two sides in VASP, with the learned potential PET-MAD choosing the steps, 2 runs (64 atoms): 8,754 to 9,594 s each on 16 vCPUs (AMD EPYC).", "rev-vdW-DF2 relaxation of a molecule, and its single points in four functionals, in VASP, 2 runs (2 to 4 atoms): 132 to 462 s each on 16 vCPUs (AMD EPYC)."]}